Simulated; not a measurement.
{"formula": "BaRu2Ge2B", "space_group": "P4/mmm", "property": "relaxed structure and formation energy", "method": {"name": "r²SCAN", "program": "dft", "known_error": "On alloys and other crystals with few anions or none in our tests, it missed measured formation enthalpies by 0.05 eV per atom and volumes by 1.5% on average. Its competing phases and elements may have used any of our builds. Put on one zero, their energies agreed within 0.13 meV per atom in nine of ten, but about one magnetic run in fifty ended in another state."}, "notes": ["A learned potential took the relaxation's first steps, and DFT finished it. No distortion of lower symmetry was looked for, except any that an order of spins or orbitals brings, so the crystal may be unstable against one.", "The hull is built from a list of measured and predicted phases of these elements, in the same method. Most of those were relaxed by a learned potential and then loosely by DFT, which in a few left the potential's cell as it was.", "In our tests the cohesive energies of 22 transition metals missed by 0.4 eV per atom on average, and a compound carries its elements' errors in proportion.", "The states at the Fermi level are averaged over about 0.1 eV.", "Our list of phases has no other structure of this formula, so none was compared."], "values": {"formation_energy_eV_per_atom": -0.45, "energy_above_hull_meV_per_atom": 58, "cohesive_energy_eV_per_atom": 5.21, "band_gap_eV": 0.0, "states_at_fermi_level_per_eV_per_atom": 0.27, "unenhanced_sommerfeld_coefficient_mJ_per_K2_per_mol_of_atoms": 0.63, "density_g_per_cm3": 7.41, "volume_Å3_per_atom": 18.52, "magnetic_order": "none", "dimensions_of_bonding": 3, "is_polar": false, "nearest_neighbours_Å": {"Ru–B": 2.09, "Ru–Ge": 2.56, "Ba–B": 3.19}, "neighbours": {"Ba": "2 B at 3.19 Å, 8 Ge at 3.41 Å and 8 Ru at 3.81 Å", "Ru": "2 B at 2.09 Å (180° apart), 4 Ge at 2.56 Å, 4 Ru at 2.95 Å and 4 Ba at 3.81 Å", "Ge": "4 Ru at 2.56 Å, 2 Ge at 2.95 and 3.42 Å, 4 B at 3.30 Å and 4 Ba at 3.41 Å", "B": "4 Ru at 2.09 Å and 2 Ba at 3.19 Å [BRu₄Ba₂ octahedron]"}, "lowest_mixture_of_other_formulas": [{"formula": "BaRu2Ge2", "space_group": "Fddd", "share_of_atoms": 0.714, "formation_energy_eV_per_atom": -0.538, "structure_is_from": "the Materials Project"}, {"formula": "BaB6", "space_group": "Pm-3m", "share_of_atoms": 0.167, "formation_energy_eV_per_atom": -0.503, "structure_is_from": "the Materials Project"}, {"formula": "Ru2Ge3", "space_group": "Pbcn", "share_of_atoms": 0.079, "formation_energy_eV_per_atom": -0.326, "structure_is_from": "the Materials Project"}, {"formula": "Ru2B3", "space_group": "P6_3/mmc", "share_of_atoms": 0.04, "formation_energy_eV_per_atom": -0.357, "structure_is_from": "the Materials Project"}], "energy_above_that_mixture_meV_per_atom": 58}, "structure": {"cell": {"a": 4.174, "c": 6.377}, "sites": [["Ba", "1a", 0, 0, 0], ["Ru", "2e", 0, 0.5, 0.5], ["Ge", "2h", 0.5, 0.5, 0.2684], ["B", "1b", 0, 0, 0.5]], "relaxed_in": "r²SCAN", "before_relaxation": {"source": "a calculated one from the Alexandria database", "space_group": "P4/mmm", "cell": {"a": 4.207, "c": 6.353}, "sites": [["Ba", "1a", 0, 0, 0], ["Ru", "2e", 0, 0.5, 0.5], ["Ge", "2h", 0.5, 0.5, 0.2637], ["B", "1b", 0, 0, 0.5]]}}, "notes_on_the_results": {"notes": ["The formation energy is relative to bcc Ba, hcp Ru, diamond Ge and α-rhombohedral B.", "No lower state came from starting with parallel spins."]}, "run_times": {"relaxation_and_ground_state": ["The learned potential PET-MAD, first guess at the structure, which DFT may not use (6 atoms): 8 s on 4 vCPUs (Intel Xeon).", "r²SCAN single point, 5 runs (6 atoms): from 6 s (294 k-points, light settings) to 12 s (810 k-points) on 4 vCPUs (AMD EPYC), summing to 48 s.", "r²SCAN relaxation (6 atoms, 384 k-points, 6 steps): 16 s on 4 vCPUs (AMD EPYC).", "r²SCAN single point with band energies (6 atoms, 384 k-points, bands at 186 k-points): 15 s on 4 vCPUs (AMD EPYC).", "Together these used 5.8 vCPU-minutes."]}}